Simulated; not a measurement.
{"formula": "Sr4CoNbO8", "space_group": "Cmmm", "property": "band gap under pressure", "method": {"name": "r²SCAN+U (U = 2.3 eV on Co), from cells of slightly less and more volume with the shape and atoms relaxed, at 0 K", "program": "dft", "known_error": "In our tests of r²SCAN on nine mostly stiff crystals without moments, the gap's dE/d ln V was on average 1.0 eV from the measured one and its dE/dP 7 meV per GPa, though a soft crystal's error per GPa can be many times that."}, "notes": ["The remaining notes are on the crystal's structure and ground state.", "In a compound of low-spin Fe, Co or Ni without moments, the gap in r²SCAN+U can be too wide as well as too narrow."], "structure": {"cell": {"a": 5.456, "b": 12.669, "c": 5.439}, "sites": [["Sr", "4i", 0, 0.3515, 0], ["Sr", "4j", 0, 0.1442, 0.5], ["Co", "2a", 0, 0, 0], ["Nb", "2c", 0.5, 0, 0.5], ["O", "4i", 0, 0.1575, 0], ["O", "4j", 0, 0.3399, 0.5], ["O", "8o", 0.2467, 0, 0.2468]], "relaxed_in": "r²SCAN+U (U = 2.3 eV on Co)", "starting_structure": "a calculated one from the Materials Project"}, "values": {"gap_slope_with_pressure_meV_per_GPa": 31.8, "gap_slope_with_log_volume_eV": -4.45, "least_direct_gap_slope_with_log_volume_eV": -4.45, "hydrostatic_bulk_modulus_GPa": 140}, "ground_state": {"method": "r²SCAN+U", "program": "dft", "energy_above_hull_meV_per_atom": 0, "band_gap_eV": 2.32, "magnetic_order": "none"}, "notes_on_the_results": {"notes": ["With 2% less and more volume (steps of 0.02 in ln V), and the shape and atoms relaxed, the pressure changes by +2.94 and −2.66 GPa, which is a bulk modulus of 140 GPa. Each 1% of volume changes a by 0.32%, b by 0.36% and c by 0.32%.", "The r²SCAN+U gap changes by +89 meV when squeezed and by −90 meV when stretched, so dE/d ln V is −4.45 eV and dE/dP is 31.8 meV per GPa.", "The gap stays direct, so the least direct gap has nearly the same slope."]}, "run_times": {"this_property": ["r²SCAN+U relaxation in a fixed cell, 6 runs (14 atoms, 200 k-points): from 8 s (1 step) to 16 s (4 steps) on 16 vCPUs (AMD EPYC), summing to 74 s.", "r²SCAN+U single point with band energies (14 atoms, 200 k-points, bands at 47 k-points): 18 s on 4 vCPUs (AMD EPYC).", "r²SCAN+U single point with band energies, 2 runs (14 atoms, 200 k-points, bands at 47 k-points): 9 to 12 s each on 16 vCPUs (AMD EPYC).", "Together these used 27 vCPU-minutes."]}}